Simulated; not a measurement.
{"material": "amorphous Si₆₀Na₂₂Sr₁₁Y₇ oxide", "family": "silicate glasses and oxynitrides", "design": {"base": "Si", "second": "Sr", "second_percent": 11, "third": "Na", "third_percent": 22, "fourth": "Y", "fourth_percent": 7, "nitrogen": 0}, "nominal_atomic_percent": {"Na": 8.71, "O": 60.4, "Si": 23.76, "Sr": 4.36, "Y": 2.77}, "method": "One cell of this glass, which learned potentials quenched from the melt and DFT then relaxed. One cell's values scatter about the glass's. Springs kept the hot anions from pairing. So fast a quench leaves more disorder than a real glass has, and the composition may really crystallise or unmix. VASP then calculated the cells in r²SCAN+rVV10 at one k-point, without spin. A cell counts as relaxed if no force is over 0.15 eV/Å. A learned potential proposes how the ions follow a strain or a field, and directions in which it slides are pinned. That can leave one cell's modulus a fifth too high. The moduli are Voigt's averages, an upper bound. Neighbours are counted within 1.32 times the cation's usual distance to its three nearest anions, and their means are over the cations. The mean bond length averages each kind of bond's median. The formation energy is from the elements' crystals and molecules, whose runs had their own cutoff and k-meshes, with no correction. The electrons' responses are plain r²SCAN's. The spectrum is of independent electrons on a finer mesh, with the empty bands raised by HSE06's shift. Tauc's line is fitted where α is 30,000 to 200,000 per cm, and no gap is given where it ends well below the cells' lowest transitions. The index is at 633 nm, from ε∞ in a finite field, with that spectrum's dispersion.", "check_against_measurements": {"summary": "Against measurements on dense films and bulk glasses of oxides and oxynitrides, this method's mean error, and its root-mean-square error in a change, were: density 1% low and 5% (45 cases); Young's modulus 18% low and 21% (29 cases); index 1% high and 3% (34 cases); dielectric constant κ 3% low and 37% (76 cases); Tauc gap 13% low and 23% (31 cases, and 1 with no value). Over amorphous materials of all sorts, they were 1% high and 2% for 50 bond lengths, and 1% high and 13% for 53 coordination numbers. No formation energy or thermal conductivity was compared.", "properties": {"density": {"bar": "met", "least_change_taken_as_resolved": "12%"}, "Young's modulus": {"bar": "missed, with an error in a change of 21% (23% among films), against a bar of 11% and 64% for predicting no change", "least_change_taken_as_resolved": "26%"}, "refractive index": {"bar": "missed, with an error in a change of 4.1% among films, against a bar of 3.5% and 19% for predicting no change", "least_change_taken_as_resolved": "7%"}, "dielectric constant κ": {"bar": "missed, with an error in a change of 37% (45% among films), against a bar of 15% and 90% for predicting no change", "least_change_taken_as_resolved": "57%"}, "Tauc gap": {"bar": "missed, with an error in a change of 23%, against a bar of 9% and 39% for predicting no change", "least_change_taken_as_resolved": "26%"}, "mean bond length": {"bar": "missed, with an error in a change of 2.7% among films, against a bar of 2% and 22% for predicting no change", "least_change_taken_as_resolved": "4%"}, "mean coordination number": {"bar": "missed, with an error in a change of 13% (15% among films), against a bar of 10% and 69% for predicting no change", "least_change_taken_as_resolved": "17%"}}}, "atoms_in_the_cell": {"Na": 9, "O": 62, "Si": 24, "Sr": 5, "Y": 3}, "density_g_per_cm3": 2.92, "youngs_modulus_gpa": 70.825, "mean_coordination": 4.829, "mean_bond_length_angstrom": 2.062, "formation_energy_ev_per_atom": -3.019, "static_dielectric_constant": 6.61, "refractive_index": 1.566, "tauc_gap_ev": 6.302, "bulk_modulus_gpa": 49.075, "shear_modulus_gpa": 28.117, "electronic_dielectric_constant": 2.418, "hse06_gap_between_levels_at_gamma_ev": 5.333, "failures": [], "structure_from_the_learned_potential": {"cubic_cell_side_angstrom": 11.384, "positions_angstrom": {"Na": [[8.37, 1.027, 10.851], [2.073, 6.584, 1.725], [5.828, 4.75, 9.146], [1.888, 9.826, 1.159], [0.404, 5.218, 7.081], [2.062, 1.439, 10.904], [3.618, 0.655, 7.546], [0.104, 10.417, 9.24], [5.057, 6.78, 0.457]], "O": [[8.631, 9.034, 0.887], [9.42, 6.296, 8.022], [10.554, 10.25, 5.641], [3.614, 9.62, 7.634], [1.603, 9.525, 5.062], [9.592, 10.625, 10.324], [3.525, 8.15, 1.425], [5.6, 6.225, 2.616], [0.262, 6.89, 9.242], [6.183, 6.793, 9.944], [4.584, 4.48, 4.394], [6.195, 9.976, 5.73], [6.161, 8.846, 1.601], [10.394, 8.759, 7.84], [7.204, 9.352, 10.127], [0.888, 0.642, 4.54], [10.394, 1.335, 2.735], [2.511, 4.534, 6.103], [0.459, 1.25, 9.282], [6.487, 0.86, 9.458], [6.325, 3.741, 0.244], [1.535, 0.994, 1.972], [4.774, 9.049, 9.916], [8.272, 2.285, 1.429], [2.159, 5.381, 3.735], [8.695, 4.769, 0.967], [0.192, 5.172, 2.03], [2.31, 4.567, 8.644], [10.776, 1.744, 6.829], [8.625, 2.189, 5.23], [4.293, 3.908, 1.896], [5.982, 0.925, 6.834], [7.851, 10.739, 7.675], [3.995, 4.232, 10.646], [9.292, 7.045, 3.361], [8.627, 5.871, 5.53], [2.09, 8.727, 9.654], [11.035, 5.195, 4.606], [0.858, 3.047, 3.488], [7.099, 11.255, 0.963], [0.628, 7.933, 0.325], [3.722, 6.828, 5.417], [4.41, 1.795, 0.375], [10.68, 7.513, 5.593], [4.445, 3.298, 7.499], [2.355, 6.215, 10.663], [3.287, 11.094, 9.855], [4.016, 0.005, 5.279], [4.215, 10.637, 1.565], [8.416, 8.737, 6.086], [1.129, 11.288, 7.063], [6.737, 3.856, 2.849], [9.659, 3.993, 7.012], [1.393, 3.685, 11.026], [1.958, 2.332, 7.336], [6.184, 1.019, 4.219], [7.148, 4.84, 7.397], [7.937, 10.155, 3.192], [4.725, 9.051, 3.699], [6.443, 8.431, 7.825], [9.396, 7.913, 10.124], [8.256, 1.939, 7.804]], "Si": [[0.546, 1.43, 3.162], [4.745, 3.348, 0.408], [8.755, 9.358, 10.653], [4.559, 9.13, 2.109], [9.914, 6.398, 4.65], [2.416, 4.612, 10.282], [10.046, 8.852, 6.237], [8.609, 5.257, 7.055], [9.34, 2.419, 6.643], [3.39, 9.623, 9.198], [0.746, 10.764, 5.542], [7.223, 9.486, 6.901], [1.346, 7.469, 10.38], [0.689, 1.366, 7.74], [7.133, 0.784, 8.021], [5.32, 4.721, 2.911], [2.919, 3.648, 7.428], [10.19, 7.456, 8.804], [0.699, 4.664, 3.448], [6.169, 8.26, 9.45], [7.453, 9.875, 1.692], [7.567, 3.727, 1.362], [3.271, 5.401, 4.945], [5.594, 0.121, 5.412]], "Sr": [[9.918, 6.826, 1.115], [6.916, 7.796, 3.961], [6.252, 3.273, 5.852], [3.801, 1.159, 2.91], [10.747, 3.178, 0.875]], "Y": [[8.292, 1.019, 3.275], [5.267, 11.242, 11.03], [3.589, 9.034, 5.547]]}}, "structure_relaxed_by_dft": {"cubic_cell_side_angstrom": 11.359, "positions_angstrom": {"Na": [[8.334, 1.065, 10.817], [2.065, 6.547, 1.69], [5.788, 4.737, 9.1], [1.831, 9.841, 1.237], [0.401, 5.185, 7.054], [2.075, 1.42, 10.896], [3.632, 0.663, 7.544], [0.096, 10.392, 9.231], [4.999, 6.767, 0.448]], "O": [[8.615, 9.044, 0.894], [9.369, 6.289, 8.016], [10.531, 10.225, 5.626], [3.623, 9.61, 7.61], [1.605, 9.485, 5.077], [9.541, 10.631, 10.281], [3.496, 8.142, 1.421], [5.585, 6.238, 2.599], [0.242, 6.85, 9.253], [6.176, 6.754, 9.945], [4.577, 4.462, 4.36], [6.177, 9.945, 5.722], [6.136, 8.853, 1.584], [10.391, 8.736, 7.83], [7.155, 9.344, 10.131], [0.903, 0.636, 4.547], [10.38, 1.333, 2.745], [2.509, 4.502, 6.07], [0.444, 1.253, 9.287], [6.458, 0.851, 9.444], [6.326, 3.721, 0.215], [1.546, 0.97, 1.975], [4.74, 9.0, 9.901], [8.283, 2.301, 1.411], [2.162, 5.388, 3.712], [8.687, 4.786, 0.925], [0.191, 5.147, 2.008], [2.304, 4.569, 8.606], [10.76, 1.73, 6.811], [8.599, 2.195, 5.223], [4.289, 3.925, 1.859], [5.986, 0.92, 6.81], [7.837, 10.702, 7.666], [4.003, 4.223, 10.586], [9.26, 7.022, 3.35], [8.602, 5.84, 5.519], [2.062, 8.708, 9.595], [11.008, 5.164, 4.588], [0.899, 3.035, 3.495], [7.088, 11.272, 0.995], [0.633, 7.94, 0.333], [3.749, 6.796, 5.43], [4.401, 1.788, 0.368], [10.663, 7.482, 5.579], [4.444, 3.269, 7.486], [2.365, 6.212, 10.635], [3.283, 11.073, 9.832], [3.996, 0.018, 5.27], [4.19, 10.635, 1.578], [8.402, 8.7, 6.08], [1.124, 11.246, 7.076], [6.734, 3.868, 2.815], [9.647, 3.983, 7.023], [1.416, 3.678, 11.005], [1.957, 2.311, 7.329], [6.165, 1.017, 4.194], [7.119, 4.799, 7.383], [7.919, 10.136, 3.211], [4.717, 9.038, 3.695], [6.431, 8.399, 7.826], [9.353, 7.916, 10.103], [8.254, 1.923, 7.808]], "Si": [[0.558, 1.423, 3.166], [4.745, 3.341, 0.379], [8.717, 9.359, 10.634], [4.535, 9.123, 2.105], [9.887, 6.367, 4.637], [2.424, 4.61, 10.242], [10.033, 8.824, 6.226], [8.579, 5.234, 7.048], [9.324, 2.411, 6.636], [3.375, 9.6, 9.172], [0.752, 10.735, 5.549], [7.206, 9.449, 6.892], [1.342, 7.462, 10.361], [0.685, 1.356, 7.74], [7.122, 0.775, 8.011], [5.314, 4.728, 2.884], [2.915, 3.629, 7.403], [10.157, 7.435, 8.796], [0.707, 4.649, 3.43], [6.145, 8.227, 9.45], [7.433, 9.875, 1.705], [7.568, 3.737, 1.331], [3.272, 5.383, 4.925], [5.58, 0.117, 5.393]], "Sr": [[9.898, 6.83, 1.108], [6.911, 7.789, 3.942], [6.239, 3.251, 5.818], [3.804, 1.196, 2.905], [10.733, 3.163, 0.844]], "Y": [[8.27, 1.033, 3.246], [5.252, 11.2, 11.02], [3.593, 8.995, 5.54]]}}, "run_times": ["melt and quench on the learned potential PET-MAD-S 1.6 (with VASP's single points, to correct its pressure), 6 runs (99 to 103 atoms): 3,937 to 8,478 s each on 4 vCPUs (AMD EPYC, Intel Xeon).", "r²SCAN+rVV10 relaxation in VASP, 6 runs (99 to 103 atoms): 788 to 7,534 s each on 16 vCPUs (AMD EPYC, Intel Xeon).", "r²SCAN response to a field in VASP, 4 runs (99 to 103 atoms): 1,985 to 2,696 s each on 16 vCPUs (AMD EPYC).", "r²SCAN+rVV10 force constants in VASP, 4 runs (99 to 103 atoms): 1,210 to 1,617 s each on 16 vCPUs (AMD EPYC).", "r²SCAN+rVV10 elastic constants in VASP, with no result: 1,996 s on 16 vCPUs (AMD EPYC).", "HSE06 levels in VASP, 4 runs (99 to 103 atoms): 190 to 366 s each on 16 vCPUs (AMD EPYC, Intel Xeon).", "r²SCAN optical spectrum in VASP, 4 runs (99 to 103 atoms): 738 to 917 s each on 16 vCPUs (AMD EPYC).", "r²SCAN response to a field in VASP (again, by damped steps, as the Born charges had missed their sum rule) (103 atoms): 1,936 s on 16 vCPUs (AMD EPYC).", "r²SCAN+rVV10 elastic constants in VASP, 5 runs (99 to 103 atoms): 1,573 to 3,048 s each on 16 vCPUs (AMD EPYC)."]}